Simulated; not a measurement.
{"film": "amorphous InGaZnO₄", "defect": "one added F", "series": "Added F atoms in amorphous InGaZnO₄, from site to site", "method": "Plane-wave PAW DFT in our DFT code, at the one k-point (¼, ¼, ¼) and at the film's own fixed lattice. r²SCAN found the structures, with the middle of a smooth cutoff at 330 eV in the searches and then at 540 eV. HSE06, DD-PBE0 and HISS are single points at those structures, at 510 eV. DD-PBE0 has 1/ε∞ = 0.276 of exact exchange, by the film's calculated ε∞, and HISS is a double range-separated hybrid. An even number of electrons was relaxed without spin, and then tested for a lower magnetic state in r²SCAN, but not in the hybrids. \"HSE06, relaxed\" is no single point, but has each structure converged again in HSE06. At each charge DFT relaxed starting structures about the site. Where a first round of those gave a form of the wanted sort, with an even number of electrons, a learned potential proposed more. The lowest form of that sort was taken, which needn't be the lowest in the cell. Where hops were searched, it then settled, step by step, into any lower minimum that it reaches with its charge kept, either over less than 0.2 eV or, if that minimum is no hop away, by a way no higher than its lowest hop. The film wasn't annealed about it. Only the ion F⁻ was searched, between the film's atoms or in the place of an O that it pushes out. The first starts lay within about 3.5 Å of the chosen O, and were followed wherever they relaxed to. A formation energy has the Fermi level at the same method's conduction edge, counts F from ½F₂ at rest, and has Kumagai and Oba's correction for a charge's images. The edges are from a 2×2×2 mesh through Γ. Electrons that spread over more than a quarter of the atoms are the band's, and give no value. Atoms' charges and spins, lengths and harmonic wavenumbers are r²SCAN's, the last with all but the defect's own atoms held. A free energy adds the ideal gases, those atoms' modes and an O₂'s spin states, less the chosen O's three modes for each O of the film that those atoms include or replace, and no other change in the film's vibrations or edges. To see whether the glass itself had relaxed, each of r²SCAN's forms was undone and relaxed, which can miss a gain. A form one hop away wasn't, and may include one. It's the end of a hop that was recorded, and others may end lower. In, Ga and Zn count as bonded to O, F or N within 2.65, 2.35 and 2.5 Å, and to Cl within 0.35 more. Two anions are bonded within 2.1 Å, or 2.3 with Cl. A metal's count of O leaves out an added O₂. Its bond to O is broken or made if it passes that length by 0.15 Å on both sides. Coordinates are in Å from the middle of the defect's anions, or from the O that has most of a lone hole, as are a form's distances to the chosen site and to other forms. The film's change leaves out any atom that is added or taken out, with its bonds.", "film's_making": "The film is modelled by 8 cubic, periodic and stoichiometric cells of 168 atoms, with no surface and no hydrogen of their own. A learned potential cooled each from a melt, at 10 K/ps from 1,900 to 700 K, at no pressure. r²SCAN relaxed the cells to zero pressure, though a cube keeps a shear stress of about 1 GPa, and aged them: it put a vacancy (neutral, and +2) or a proton at each O, or a hydride beside each metal atom, relaxed, undid that and relaxed again, and kept any form that was over 0.04 eV lower with no O–O or metal–metal bond. A wider search can still find lower ones. A sputtered or ALD film isn't made so, and its structure may differ.", "known_errors": "At 30 sites of ten such defects in three compositions, r²SCAN's search was repeated with up to twice the starts and other random shakes. Of their 55 forms, 51 kept their energy within 0.05 eV. The other four differed by 0.3 to 0.5 eV (20 to 35% of r²SCAN's mean gap), two each way, so a search can miss a lower form. In cells four times as large, relaxed again in r²SCAN at the lower cutoff and with no new search, 55 formation energies moved by 0.13 eV, and 39 levels by 0.12 (root mean squares; both about 9% of that gap). Those of charged added O, of two holes and of two trapped electrons moved by up to 0.5. At the same structures, 16 r²SCAN levels differed in VASP by 0.04 eV, and 47 formation energies by 0.08 (root mean squares; 3 and 6% of that gap).", "lab_check": "No energy or level of this defect in an amorphous film was compared with a measurement, so those and their trends with composition are unchecked. In crystals, the enthalpies of making ZnF₂ and GaF₃ from their metals' oxides and F₂, with O₂ given off, were compared with measured ones, at 298 K and with r²SCAN's harmonic modes. HSE06's were 2.5% off (0.05 eV for each F; a root mean square), within our bar of 0.2 eV, r²SCAN's and DD-PBE0's 3%, and HISS's 6%. HSE06's gap of amorphous InGaZnO₄ is 21% under measured ones, and DD-PBE0's and HISS's are 8 to 9% over.", "cell": {"atoms": "In24 Ga24 Zn24 O96", "side_Å": 12.75, "film's_density_g/cm³": 5.84}, "site": "cell 6, site 166, an O that was chosen at random, apart from its cell's others", "cell's_gap_eV": {"r²SCAN": 1.39, "HSE06": 2.47, "DD-PBE0": 3.43, "HISS": 3.43, "HSE06, relaxed": 2.52}, "calculated_static_permittivity_in_the_correction": 13.1, "charges": [{"charge": "−1", "starting_structures": "45", "it_is": "a fluoride ion", "its_anions": [{"atom": "F", "its_metals_(and_how_many_O_each_has)": "Zn at 1.96 Å (4 O), In at 2.11 Å (6 O), Zn at 2.38 Å (5 O)", "Bader_charge_e": -0.8}], "from_the_chosen_site_Å": 4.83, "film's_change": {"furthest_move": "O by 0.47 Å"}, "atoms_within_3.5_Å_xyz": "F 0.00 0.00 0.00; Zn -1.16 1.38 -0.78; In 1.51 -0.87 1.20; Zn -1.26 0.80 1.86; O -2.54 0.21 0.19; O 2.04 -1.22 -1.10; O -0.40 -0.97 2.44; O 0.60 2.40 -1.12; O 2.35 1.03 0.97; O -1.11 -2.27 -1.36; In 2.43 1.18 -1.12; O -1.23 2.58 0.91; O 0.74 -3.00 1.11; In 0.77 -3.19 -1.09", "its_own_atoms'_wavenumbers_cm⁻¹": [480, 234, 192], "formation_energy_eV": {"r²SCAN": -3.01, "HSE06": -2.97, "DD-PBE0": -3.42, "HISS": -3.65, "HSE06, relaxed": -3.0}, "of_which_the_images'_correction_in_r²SCAN_eV": 0.12, "to_add_for_a_free_energy_eV": {"against": "1 bar of F₂", "100 °C": 0.33, "250 °C": 0.45}}], "note_on_the_runs": "A run of rough relaxations has up to four, with the time of all and the steps of the longest.", "run_times": ["rough r²SCAN relaxations of a search, in our DFT code, 14 runs (168 to 169 atoms): 53 to 2,408 s each on 4 vCPUs (AMD EPYC, Intel Xeon).", "relaxations with a learned potential, and not DFT (169 atoms): 6 s on one shared H100.", "r²SCAN relaxation and single point, in our DFT code (169 atoms): 855 s on 8 vCPUs (Intel Xeon).", "single points in HSE06, DD-PBE0, HISS, with the search for lower states, in our DFT code (169 atoms): 40 s on one H100.", "HSE06 relaxation and single point, in our DFT code (169 atoms): 34 s on one H100.", "r²SCAN force constants by finite differences, in our DFT code, 2 runs (168 to 169 atoms): 204 to 615 s each on 8 vCPUs (AMD EPYC, Intel Xeon).", "the molecule F₂ in each method, with its modes, in our DFT code (2 atoms): 120 s on 8 vCPUs (AMD EPYC).", "r²SCAN relaxation and single point, in our DFT code (168 atoms): 17 s on one H100.", "single points in HSE06, DD-PBE0, HISS, with the search for lower states, in our DFT code (168 atoms): 39 s on one H200.", "HSE06 relaxation and single point, in our DFT code (168 atoms): 20 s on one H200.", "single points in r²SCAN, HSE06, DD-PBE0, HISS, with the search for lower states, in our DFT code (168 atoms): 146 s on one H100.", "single points in HSE06, with the search for lower states, in our DFT code (168 atoms): 40 s on one H100."]}